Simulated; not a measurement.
{"series": "Permittivity and gap: perovskite ATiO₃ with 1 La for A and 1 N for O in 8 formula units, in the lowest arrangement found, stress-free", "what_changes": "A", "about": "These values are gathered from the members' own records, and the series may have further members that aren't given here. A pair of members is compared in the methods that have both. The methods disagree on it if two put it in opposite orders, each by more than any stated margin, and it's otherwise too close to tell if one is within that margin. Signs are counted likewise. A percentage is null where the mean size is within the margin. Agreement between methods doesn't show that they're right.", "quantities": [{"quantity": "1000 over the mean static permittivity", "methods_and_checks": [{"for": ["Ba"], "about": "DFT in VASP at 0 K, in small ordered cells, from structures that the learned potential PET-MAD proposed. Each functional has its own relaxations. A ferroelectric cell's permittivity is that of one frozen domain. So a dopant or strain that makes it more polar can lower it here, and yet raise it at room temperature, by bringing the Curie point nearer. No such permittivity has a check against measurements. Of the checks against measurements that bear on such cells, r²SCAN+rVV10 passed 2 and missed 3, as the members' records say. It missed the check of changes with doping and alloying. A doped cell is one arrangement in one shape of cell, either of which can decide the sign of a change."}, {"for": ["Ca"], "about": "DFT in VASP at 0 K, in small ordered cells, from structures that the learned potential PET-MAD proposed. Each functional has its own relaxations. A ferroelectric cell's permittivity is that of one frozen domain. So a dopant or strain that makes it more polar can lower it here, and yet raise it at room temperature, by bringing the Curie point nearer. No such permittivity has a check against measurements. Of the checks against measurements that bear on such cells, r²SCAN+rVV10 passed 2 and missed 3, as the members' records say. It missed the check of changes with doping and alloying. A doped cell is one arrangement in one shape of cell, either of which can decide the sign of a change. Undoped CaTiO₃'s permittivity in r²SCAN+rVV10 is about 290 to 590 along its axes, against a measured 170 at room temperature (quoted by Železný and others)."}, {"for": ["Sr"], "about": "DFT in VASP at 0 K, in small ordered cells, from structures that the learned potential PET-MAD proposed. Each functional has its own relaxations. A ferroelectric cell's permittivity is that of one frozen domain. So a dopant or strain that makes it more polar can lower it here, and yet raise it at room temperature, by bringing the Curie point nearer. No such permittivity has a check against measurements. Of the checks against measurements that bear on such cells, r²SCAN+rVV10 passed 2 and missed 3, as the members' records say. It missed the check of changes with doping and alloying. A doped cell is one arrangement in one shape of cell, either of which can decide the sign of a change. Undoped SrTiO₃ is slightly ferroelectric here in r²SCAN+rVV10 and PBEsol, but not in the LDA, so a change that undoes this can raise its permittivity. The real crystal isn't polar even when cold, because of its ions' quantum motion, which is left out here."}], "members": [{"member": "Ba", "note": "By formal charges, its ions' shifts give a polarisation in µC/cm² of 22.2 in r²SCAN+rVV10, 22.1 in PBEsol and 16.4 in the LDA. Its own record lists a doubt.", "r²SCAN+rVV10": 10.8, "PBEsol": 10.0, "LDA": 7.4}, {"member": "Ca", "note": "By formal charges, its ions' shifts give a polarisation in µC/cm² of 4.8 in r²SCAN+rVV10, 5.8 in PBEsol and 2.5 in the LDA. Its own record lists a doubt.", "r²SCAN+rVV10": 4.5, "PBEsol": 4.9, "LDA": 5.9}, {"member": "Sr", "note": "By formal charges, its ions' shifts give a polarisation in µC/cm² of 7.1 in r²SCAN+rVV10, 9.6 in PBEsol and 4.1 in the LDA. Its own record lists a doubt.", "r²SCAN+rVV10": 2.9, "PBEsol": 3.4, "LDA": 3.4}], "agreement": {"margin": 0.3, "all methods": {"on_each_member's_sign": {"agree": 3, "disagree": 0}, "on_each_pair's_order": {"agree": 3, "disagree": 0}}, "PBEsol against r²SCAN+rVV10": {"on_each_member's_sign": {"agree": 3, "disagree": 0}, "on_each_pair's_order": {"agree": 3, "disagree": 0}, "mean_difference": 0.0333, "mean_absolute_difference_as_percent_of_the_mean_size": 9.3, "mean_absolute_difference_in_changes_between_members_as_percent_of_their_mean_size": 16.5}, "LDA against r²SCAN+rVV10": {"on_each_member's_sign": {"agree": 3, "disagree": 0}, "on_each_pair's_order": {"agree": 3, "disagree": 0}, "mean_difference": -0.5, "mean_absolute_difference_as_percent_of_the_mean_size": 29.1, "mean_absolute_difference_in_changes_between_members_as_percent_of_their_mean_size": 60.8}}}, {"quantity": "the permittivity between fields of ±1 MV/cm along the most polarisable axis", "methods_and_checks": ["DFT in VASP at 0 K, in small ordered cells, from structures that the learned potential PET-MAD proposed. Each functional has its own relaxations. Of the checks against measurements that bear on such cells, r²SCAN+rVV10 passed none and missed 1, as the members' records say. A doped cell is one arrangement in one shape of cell, either of which can decide the sign of a change."], "members": [{"member": "Ba", "note": "The field switches it in every functional. Its own record lists a doubt.", "r²SCAN+rVV10": 230.0, "PBEsol": 242.0, "LDA": 223.0}, {"member": "Ca", "note": "The field switches it in PBEsol. Its own record lists a doubt.", "r²SCAN+rVV10": 164.0, "PBEsol": 175.0, "LDA": 130.0}, {"member": "Sr", "note": "The field switches it in r²SCAN+rVV10 and PBEsol. Its own record lists a doubt.", "r²SCAN+rVV10": 253.0, "PBEsol": 256.0, "LDA": 189.0}], "agreement": {"margin": 6.7, "all methods": {"on_each_member's_sign": {"agree": 3, "disagree": 0}, "on_each_pair's_order": {"agree": 2, "disagree": 1}}, "PBEsol against r²SCAN+rVV10": {"on_each_member's_sign": {"agree": 3, "disagree": 0}, "on_each_pair's_order": {"agree": 3, "disagree": 0}, "mean_difference": 8.67, "mean_absolute_difference_as_percent_of_the_mean_size": 4.0, "mean_absolute_difference_in_changes_between_members_as_percent_of_their_mean_size": 10.1}, "LDA against r²SCAN+rVV10": {"on_each_member's_sign": {"agree": 3, "disagree": 0}, "on_each_pair's_order": {"agree": 2, "disagree": 1}, "mean_difference": -35.0, "mean_absolute_difference_as_percent_of_the_mean_size": 16.2, "mean_absolute_difference_in_changes_between_members_as_percent_of_their_mean_size": 64.0}}}, {"quantity": "the gap, in eV", "methods_and_checks": ["DFT in VASP at 0 K, in small ordered cells, from structures that the learned potential PET-MAD proposed. Each functional has its own relaxations, but for the hybrids and any G₀W₀, which are on the r²SCAN+rVV10 structures. Of the checks against measurements that bear on such cells, HSE06 passed 1 and missed none, as the members' records say. A doped cell is one arrangement in one shape of cell, either of which can decide the sign of a change."], "members": [{"member": "Ba", "note": "Its own record lists a doubt.", "r²SCAN+rVV10": 1.96, "PBEsol": 1.62, "LDA": 1.43, "HSE06": 2.93, "dielectric-dependent hybrid": 2.93}, {"member": "Ca", "note": "Its own record lists a doubt.", "r²SCAN+rVV10": 2.16, "PBEsol": 1.81, "LDA": 1.68, "HSE06": 3.17, "dielectric-dependent hybrid": 3.14}, {"member": "Sr", "note": "Its own record lists a doubt.", "r²SCAN+rVV10": 1.84, "PBEsol": 1.58, "LDA": 1.46, "HSE06": 2.81, "dielectric-dependent hybrid": 2.75}], "agreement": {"margin": 0.02, "all methods": {"on_each_member's_sign": {"agree": 3, "disagree": 0}, "on_each_pair's_order": {"agree": 2, "disagree": 1}}, "PBEsol against r²SCAN+rVV10": {"on_each_member's_sign": {"agree": 3, "disagree": 0}, "on_each_pair's_order": {"agree": 3, "disagree": 0}, "mean_difference": -0.317, "mean_absolute_difference_as_percent_of_the_mean_size": 15.9, "mean_absolute_difference_in_changes_between_members_as_percent_of_their_mean_size": 28.1}, "LDA against r²SCAN+rVV10": {"on_each_member's_sign": {"agree": 3, "disagree": 0}, "on_each_pair's_order": {"agree": 2, "disagree": 1}, "mean_difference": -0.463, "mean_absolute_difference_as_percent_of_the_mean_size": 23.3, "mean_absolute_difference_in_changes_between_members_as_percent_of_their_mean_size": 46.9}, "HSE06 against r²SCAN+rVV10": {"on_each_member's_sign": {"agree": 3, "disagree": 0}, "on_each_pair's_order": {"agree": 3, "disagree": 0}, "mean_difference": 0.983, "mean_absolute_difference_as_percent_of_the_mean_size": 49.5, "mean_absolute_difference_in_changes_between_members_as_percent_of_their_mean_size": 12.5}, "dielectric-dependent hybrid against r²SCAN+rVV10": {"on_each_member's_sign": {"agree": 3, "disagree": 0}, "on_each_pair's_order": {"agree": 3, "disagree": 0}, "mean_difference": 0.953, "mean_absolute_difference_as_percent_of_the_mean_size": 48.0, "mean_absolute_difference_in_changes_between_members_as_percent_of_their_mean_size": 21.9}}}]}